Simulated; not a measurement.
{"formula": "Au2GeP2", "space_group": "C2/m", "property": "Bader charges", "method": {"name": "r²SCAN, with Bader's analysis of the density", "program": "our DFT code", "known_error": "In our tests on over 100 crystals, our DFT code's and VASP's mean charges of an element differed by 0.01 e in the median, and by about 0.3 e at most, in perchlorates, where our DFT code's match a calculation with all the electrons."}, "notes": ["Sites are numbered by element in the order of the structure's list, and are given only where an element's atoms differ by 0.05 e or more.", "A Bader charge is not an oxidation state: in a salt it's usually smaller, and in an alloy it also counts how the atoms share the space.", "Our own script averages the atoms' charges, and gives any maximum of the density on a bond between two like atoms of a non-metal or metalloid to those atoms.", "Electrons between the atoms, as in an electride, count as an atom's unless the density has a maximum there.", "The values leave out spin–orbit coupling."], "values": {"mean_charges_e": {"Au": -0.11, "Ge": 0.45, "P": -0.12}, "charges_of_unlike_sites_e": {"Au1": -0.08, "Au2": -0.14}, "mean_basin_volumes_Å3": {"Au": 22.1, "Ge": 17.3, "P": 17.8}}, "structure": {"cell": {"a": 5.966, "b": 14.935, "c": 4.78, "beta": 114.32}, "sites": [["Au", "4e", 0.25, 0.25, 0], ["Au", "4h", 0, 0.1124, 0.5], ["Ge", "4i", 0.2912, 0, 0.9929], ["P", "8j", 0.1863, 0.3765, 0.6842]], "relaxed_in": "r²SCAN", "starting_structure": "a calculated one, made by putting other elements into a structure from the Materials Project or the Crystallography Open Database and relaxing it with the learned potential PET-OMat"}, "ground_state": {"method": "r²SCAN", "program": "our DFT code", "energy_above_hull_meV_per_atom": 71, "magnetic_order": "none"}, "run_times": {"this_property": ["Our DFT code, r²SCAN single point with Bader charges (10 atoms, 540 k-points): 15 s on 16 vCPUs (AMD EPYC)."]}}